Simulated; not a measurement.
{"formula": "CuScTe2", "space_group": "P2/m", "property": "Bader charges", "method": {"name": "r²SCAN+rVV10, with Bader's analysis of the density", "program": "our DFT code", "known_error": "In our tests on over 100 crystals, our DFT code's and VASP's mean charges of an element differed by 0.01 e in the median, and by about 0.3 e at most, in perchlorates, where our DFT code's match a calculation with all the electrons."}, "notes": ["A Bader charge is not an oxidation state: in a salt it's usually smaller, and in an alloy it also counts how the atoms share the space.", "Our own script averages the atoms' charges, and gives any maximum of the density on a bond between two like atoms of a non-metal or metalloid to those atoms.", "Electrons between the atoms, as in an electride, count as an atom's unless the density has a maximum there.", "The values leave out spin–orbit coupling.", "The remaining notes are on the crystal's structure and ground state.", "r²SCAN+rVV10 puts Cu's and Ag's filled d levels too high, so such a compound's gap is typically 0.6 to 1.1 eV too narrow, and can close."], "caution": "The crystal's structure or ground state is in some doubt; see the notes after the results.", "structure": {"cell": {"a": 6.75, "b": 4.16, "c": 7.194, "beta": 91.78}, "sites": [["Cu", "2m", 0.3718, 0, 0.3491], ["Sc", "1a", 0, 0, 0], ["Sc", "1f", 0, 0.5, 0.5], ["Te", "2m", 0.2462, 0, 0.6813], ["Te", "2n", 0.255, 0.5, 0.1654]], "relaxed_in": "r²SCAN+rVV10", "starting_structure": "a calculated one from the Alexandria database"}, "values": {"mean_charges_e": {"Cu": 0.23, "Sc": 1.66, "Te": -0.95}, "mean_basin_volumes_Å3": {"Cu": 15.1, "Sc": 11.9, "Te": 37.0}}, "ground_state": {"method": "r²SCAN+rVV10", "program": "our DFT code", "energy_above_hull_meV_per_atom": 29, "magnetic_order": "none"}, "notes_on_the_results": {"notes": ["The remaining notes are on the crystal's structure and ground state.", "Another structure of this formula, one built by analogy with a form of AgScS₂, in space group R3m, lies 21 meV per atom below the crystal."]}, "run_times": {"this_property": ["Our DFT code, r²SCAN+rVV10 single point with Bader charges (8 atoms, 450 k-points): 28 s on 16 vCPUs (Intel Xeon)."]}}